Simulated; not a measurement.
{"formula": "Sc6Ni18Si11", "space_group": "Immm", "property": "Bader charges", "method": {"name": "r²SCAN, with Bader's analysis of the density", "program": "our DFT code", "known_error": "In our tests on over 100 crystals, our DFT code's and VASP's mean charges of an element differed by 0.01 e in the median, and by about 0.3 e at most, in perchlorates, where our DFT code's match a calculation with all the electrons."}, "notes": ["Sites are numbered by element in the order of the structure's list, and are given only where an element's atoms differ by 0.05 e or more.", "A Bader charge is not an oxidation state: in a salt it's usually smaller, and in an alloy it also counts how the atoms share the space.", "Our own script averages the atoms' charges, and gives any maximum of the density on a bond between two like atoms of a non-metal or metalloid to those atoms.", "Electrons between the atoms, as in an electride, count as an atom's unless the density has a maximum there."], "values": {"mean_charges_e": {"Sc": 1.58, "Ni": -0.56, "Si": 0.05}, "charges_of_unlike_sites_e": {"Sc1": 1.54, "Sc2": 1.61, "Sc3": 1.61, "Sc4": 1.57, "Ni1": -0.53, "Ni2": -0.48, "Ni3": -0.54, "Ni4": -0.74, "Ni5": -0.43, "Ni6": -0.59, "Ni7": -0.66, "Ni8": -0.44, "Si1": 0.2, "Si2": -0.19, "Si3": 0.34, "Si4": 0.24, "Si5": 0.0, "Si6": 0.05, "Si7": -0.04}, "mean_basin_volumes_Å3": {"Sc": 9.8, "Ni": 12.8, "Si": 12.9}}, "structure": {"cell": {"a": 7.978, "b": 12.153, "c": 17.785}, "sites": [["Sc", "4i", 0, 0, 0.1298], ["Sc", "4i", 0, 0, 0.3109], ["Sc", "8l", 0, 0.3155, 0.285], ["Sc", "8n", 0.2048, 0.3176, 0], ["Ni", "4g", 0, 0.1179, 0], ["Ni", "4j", 0.5, 0, 0.0689], ["Ni", "8l", 0, 0.1724, 0.4211], ["Ni", "8l", 0, 0.4001, 0.1133], ["Ni", "8m", 0.2316, 0, 0.4244], ["Ni", "8m", 0.3324, 0, 0.2902], ["Ni", "16o", 0.1706, 0.1557, 0.2175], ["Ni", "16o", 0.2235, 0.353, 0.4162], ["Si", "2c", 0.5, 0.5, 0], ["Si", "2d", 0.5, 0, 0.5], ["Si", "4e", 0.2325, 0, 0], ["Si", "4h", 0, 0.3261, 0.5], ["Si", "8l", 0, 0.2173, 0.1167], ["Si", "8m", 0.3226, 0, 0.1684], ["Si", "16o", 0.243, 0.1679, 0.343]], "relaxed_in": "r²SCAN", "starting_structure": "a calculated one from the Materials Project"}, "ground_state": {"method": "r²SCAN", "program": "our DFT code", "energy_above_hull_meV_per_atom": 0, "magnetic_order": "none"}, "run_times": {"this_property": ["Our DFT code, r²SCAN single point with Bader charges (70 atoms, 135 k-points): 3.8 min on 16 vCPUs (AMD EPYC)."]}}